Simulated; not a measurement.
{"material": "amorphous Sb₂₂As₁₈Se₆₀", "nominal_atomic_percent": {"As": 18.0, "Sb": 22.0, "Se": 60.0}, "how_its_cells_were_made": "A learned potential (a NEP) cooled 6 melts of about 100 atoms (starting temperature 1200 K) at 0.7 K/ps, under 0.3 GPa, and another, PET-MAD, annealed them. VASP, in r²SCAN+rVV10 without spin, then relaxed each glass's atoms and volume at 0 K. The melts were cooled under a load, which was chosen to bring six trial glasses near their measured densities. So fast a quench leaves more disorder than a real glass has, and the composition may really crystallise or unmix.", "cell": "Number 3 of 6. One cell's values scatter about the glass's.", "atoms_in_the_cell": {"As": 18, "Sb": 22, "Se": 60}, "structure": {"method": "A learned potential's quench, last relaxed in r²SCAN+rVV10 by our DFT code.", "cubic_cell_side_angstrom": 14.363, "positions_angstrom": {"As": [[11.31, 3.55, 6.1], [7.45, 11.93, 14.18], [3.5, 0.54, 3.4], [3.31, 3.68, 1.32], [4.08, 5.57, 4.4], [2.56, 8.12, 8.28], [5.4, 0.95, 6.54], [3.19, 9.63, 12.76], [0.58, 12.49, 2.99], [2.25, 0.77, 9.04], [13.21, 7.37, 8.16], [5.51, 9.52, 7.3], [9.17, 5.25, 0.02], [7.77, 3.09, 12.44], [13.58, 10.26, 5.92], [11.34, 1.07, 5.63], [8.9, 2.35, 3.39], [7.35, 3.59, 0.48]], "Sb": [[5.64, 6.08, 10.06], [5.48, 0.44, 12.39], [9.5, 11.59, 6.94], [12.22, 3.93, 2.15], [9.62, 0.51, 8.72], [8.84, 7.79, 5.89], [6.19, 7.33, 2.12], [7.37, 8.16, 13.04], [7.87, 3.69, 7.23], [13.05, 0.75, 11.7], [2.88, 12.18, 6.41], [4.46, 11.79, 10.11], [10.79, 11.95, 10.6], [14.17, 3.44, 8.63], [1.92, 3.22, 11.95], [0.78, 0.51, 0.56], [14.32, 6.18, 4.69], [10.98, 12.41, 1.07], [13.21, 9.94, 13.04], [11.92, 9.5, 3.28], [0.47, 7.1, 11.23], [1.51, 6.92, 0.5]], "Se": [[9.23, 10.93, 12.89], [7.66, 2.17, 9.27], [11.28, 4.27, 14.04], [4.13, 1.39, 1.19], [5.37, 3.01, 12.05], [12.22, 7.07, 5.99], [5.66, 6.42, 14.1], [11.7, 12.43, 8.07], [11.88, 12.12, 3.52], [6.09, 9.92, 0.14], [12.71, 1.16, 14.23], [1.07, 3.51, 0.42], [1.36, 0.6, 11.86], [2.62, 6.35, 12.45], [13.87, 3.91, 11.27], [5.76, 0.28, 4.25], [2.19, 9.45, 0.57], [13.57, 3.55, 5.26], [13.43, 7.23, 13.44], [3.51, 7.29, 2.81], [9.6, 9.17, 7.94], [5.15, 14.31, 9.91], [5.36, 3.37, 6.56], [2.15, 12.07, 8.93], [7.75, 5.95, 8.52], [5.97, 8.52, 10.73], [0.17, 0.5, 3.18], [4.26, 6.44, 7.86], [8.51, 12.3, 1.95], [11.41, 3.18, 8.52], [5.63, 11.91, 7.17], [14.24, 0.86, 8.43], [1.16, 9.66, 11.31], [9.07, 7.28, 1.15], [0.16, 12.47, 6.08], [10.95, 1.1, 3.26], [6.23, 5.03, 3.45], [13.2, 12.5, 11.5], [6.53, 8.89, 5.25], [13.02, 6.44, 2.43], [9.41, 9.42, 3.93], [0.09, 12.29, 0.6], [3.18, 9.25, 6.19], [2.62, 3.2, 9.2], [8.55, 1.64, 1.1], [9.03, 0.53, 6.1], [3.4, 12.03, 12.59], [11.09, 9.79, 0.73], [1.04, 6.32, 7.74], [14.11, 9.61, 8.19], [11.57, 9.39, 11.06], [8.16, 12.55, 9.03], [2.95, 0.73, 6.54], [8.14, 14.29, 12.65], [9.93, 4.55, 3.23], [3.14, 12.58, 2.93], [2.63, 3.77, 3.64], [8.62, 5.4, 12.01], [0.78, 9.14, 4.54], [10.13, 0.66, 11.53]]}}, "density": {"method": "The volume that VASP's r²SCAN+rVV10 gave after the learned potential's quench.", "known_error": "It was about 4% under the measured density in 32 chalcogenide glasses and films.", "g_per_cm3": 4.91}, "thermal_conductivity": {"method": "Calculated by the harmonic theory of Allen and Feldman, in r²SCAN+rVV10 without spin, by our plane-wave PAW DFT code. That relaxed the cell's atoms again at its volume, to 0.003 eV/Å, and found its force constants by perturbation theory, at 300 eV and Γ. They were interpolated to 4×4×4 wavevectors. The long-ranged forces of the Born charges are left out in this cell, where the filled and empty levels at that k-point, which may be a defect's, lie within 0.5 eV, and the levels there are smeared by 0.05 eV. A mode's diffusivity sums its couplings to the others by the heat flux, and we gave that sum's delta function a Gaussian's standard deviation of 0.35 meV, which is four spacings of the lower half of the modes. The modes have Bose–Einstein statistics, and the structure is frozen at every temperature. Anharmonicity, the long free paths of sound waves, any electrons' heat and a film's interfaces are left out.", "known_error": "It usually reads low, and it failed its check on changes. For about 35 chalcogenide glasses and films at room temperature, it gave a median of about 0.75 of the measured value, and 0.6 to 1.15 for eight in ten. Most bulk selenides read about 0.7, as did Ge₂Sb₂Te₅, the best-measured film, while one laboratory's films and two Te-rich glasses mostly read high. It followed the changes among bulk Ge–Ga–Se glasses, but among like tellurides it did worse than assuming none. Other temperatures are unchecked, and many such glasses soften or crystallise below 600 K.", "cautions": ["Some of these results are doubtful; see the notes after them."], "at_300_k_w_per_m_k": 0.173, "along_x_y_and_z_at_300_k_w_per_m_k": [0.169, 0.176, 0.173], "by_temperature_w_per_m_k": {"100 K": 0.157, "150 K": 0.166, "200 K": 0.17, "250 K": 0.172, "300 K": 0.173, "400 K": 0.174, "500 K": 0.174, "600 K": 0.174}, "notes_on_the_results": {"cautions": ["In this cell, some interpolated modes away from Γ are imaginary, and are left out."]}}, "run_times": ["r²SCAN+rVV10 relaxation, perturbation theory and Allen–Feldman sums in our DFT code (100 atoms): 1,061 s on 16 vCPUs (AMD EPYC)."]}